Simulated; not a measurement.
{"formula": "TiRuPtGa", "space_group": "I-4m2", "property": "Bader charges", "method": {"name": "r²SCAN, with Bader's analysis of the density", "program": "our DFT code", "known_error": "In our tests on over 100 crystals, our DFT code's and VASP's mean charges of an element differed by 0.01 e in the median, and by about 0.3 e at most, in perchlorates, where our DFT code's match a calculation with all the electrons."}, "notes": ["A Bader charge is not an oxidation state: in a salt it's usually smaller, and in an alloy it also counts how the atoms share the space.", "Our own script averages the atoms' charges, and gives any maximum of the density on a bond between two like atoms of a non-metal or metalloid to those atoms.", "Electrons between the atoms, as in an electride, count as an atom's unless the density has a maximum there.", "The values leave out spin–orbit coupling."], "structure": {"cell": {"a": 4.097, "c": 6.865}, "sites": [["Ti", "2a", 0, 0, 0], ["Ru", "2c", 0, 0.5, 0.25], ["Pt", "2d", 0, 0.5, 0.75], ["Ga", "2b", 0, 0, 0.5]], "relaxed_in": "r²SCAN", "starting_structure": "a calculated one from the Alexandria database"}, "values": {"mean_charges_e": {"Ti": 1.54, "Ru": -0.7, "Pt": -1.3, "Ga": 0.46}, "mean_basin_volumes_Å3": {"Ti": 8.9, "Ru": 17.2, "Pt": 19.8, "Ga": 11.7}}, "ground_state": {"method": "r²SCAN", "program": "our DFT code", "energy_above_hull_meV_per_atom": 0, "magnetic_order": "none"}, "run_times": {"this_property": ["Our DFT code, r²SCAN single point with Bader charges (4 atoms, 3,888 k-points): 37 s on 4 vCPUs (AMD EPYC)."]}}